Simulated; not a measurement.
{"formula": "Mg14ZrCu", "space_group": "P-6m2", "property": "electric field gradients and quadrupole couplings", "method": {"name": "r²SCAN", "program": "dft", "known_error": "In our tests on 74 crystals, 83 quadrupole couplings of various elements lay typically 10% from the measured ones, and within 25% four times in five, though small ones can be far off."}, "notes": ["The gradients are for atoms at rest. Vzz is the tensor's principal value of largest size. A coupling is the size of eQVzz/h, for the isotope's tabulated quadrupole moment Q (Stone, IAEA, INDC(NDS)-0833, 2021). A site's number counts its element's sites in the structure's order."], "caution": "Some of these results are doubtful; see the notes after them.", "values": {"sites": {"Mg1": {"Vzz_1e21_V_per_m2": -0.22, "asymmetry": 0.0, "isotope": "25Mg", "quadrupole_coupling_size_MHz": 1.07, "highest_NQR_line_MHz": 0.322}, "Mg2": {"Vzz_1e21_V_per_m2": -1.84, "asymmetry": 0.07, "isotope": "25Mg", "quadrupole_coupling_size_MHz": 8.84, "highest_NQR_line_MHz": 2.65}, "Mg3": {"Vzz_1e21_V_per_m2": 0.28, "asymmetry": 0.41, "isotope": "25Mg", "quadrupole_coupling_size_MHz": 1.35, "highest_NQR_line_MHz": 0.394}, "Mg4": {"Vzz_1e21_V_per_m2": -0.74, "asymmetry": 0.45, "isotope": "25Mg", "quadrupole_coupling_size_MHz": 3.55, "highest_NQR_line_MHz": 1.03}, "Zr": {"Vzz_1e21_V_per_m2": 2.12, "asymmetry": 0.0, "isotope": "91Zr", "quadrupole_coupling_size_MHz": 9.01, "highest_NQR_line_MHz": 2.7}, "Cu": {"Vzz_1e21_V_per_m2": 0.93, "asymmetry": 0.0, "Vzz_axis": "along c", "isotope": "63Cu", "quadrupole_coupling_size_MHz": 4.92, "highest_NQR_line_MHz": 2.46}}}, "structure": {"cell": {"a": 6.309, "c": 9.993}, "sites": [["Mg", "2g", 0, 0, 0.2392], ["Mg", "3j", 0.8275, 0.1725, 0], ["Mg", "3k", 0.8362, 0.1638, 0.5], ["Mg", "6n", 0.4935, 0.5065, 0.2585], ["Zr", "1c", "1/3", "2/3", 0], ["Cu", "1d", "1/3", "2/3", 0.5]], "relaxed_in": "r²SCAN", "starting_structure": "a calculated one from the Alexandria database"}, "ground_state": {"method": "r²SCAN", "program": "dft", "energy_above_hull_meV_per_atom": 62, "magnetic_order": "none"}, "notes_on_the_results": {"notes": ["At Cu, a coarser mesh of k-points changes the gradient by 19%.", "By Löwdin's projections, Cu's d orbitals hold 9.87 electrons, and dxy + dx²−y² − (dxz + dyz)/2 − dz² is 0.00, with z along the axis of Vzz. These counts move charge from anions to cations, so they compare only between sites with like neighbours, and to about 0.03 electron. A positive imbalance makes Vzz more positive, but uneven p orbitals, which aren't counted, often outweigh it.", "At Mg1, Mg2, Mg3, Mg4 and Zr, a coarser mesh of k-points may change the gradient by up to a quarter, or by 0.04 × 10²¹ V/m² where it is small."]}, "run_times": {"this_property": ["r²SCAN single point with electric field gradients (16 atoms, 700 k-points): 12 s on 16 vCPUs (AMD EPYC).", "r²SCAN single point with electric field gradients (16 atoms, 320 k-points): 33 s on 4 vCPUs (AMD EPYC).", "r²SCAN single point (16 atoms, 847 k-points): 26 s on 16 vCPUs (AMD EPYC).", "Together these used 12 vCPU-minutes."]}}